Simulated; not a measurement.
{"formula": "Ca2B5O9Cl·H2O", "space_group": "P1", "property": "band gap under pressure", "method": {"name": "r²SCAN, from cells of slightly less and more volume with the shape and atoms relaxed, at 0 K", "program": "dft", "known_error": "In our tests of r²SCAN on nine mostly stiff crystals without moments, the gap's dE/d ln V was on average 1.0 eV from the measured one and its dE/dP 7 meV per GPa, though a soft crystal's error per GPa can be many times that."}, "notes": ["The remaining notes are on the crystal's structure and ground state.", "The gap in r²SCAN is typically 20 to 30% too narrow, by our tests."], "values": {"gap_slope_with_pressure_meV_per_GPa": 61.3, "gap_slope_with_log_volume_eV": -5.2, "least_direct_gap_slope_with_log_volume_eV": -5.11, "hydrostatic_bulk_modulus_GPa": 84.9}, "structure": {"cell": {"a": 6.272, "b": 6.464, "c": 6.563, "alpha": 74.04, "beta": 61.78, "gamma": 61.38}, "sites": [["Ca", "1a", 0, 0, 0], ["Ca", "1a", 0.1036, 0.5505, 0.5541], ["H", "1a", 0.6847, 0.5184, 1.0169], ["H", "1a", 0.9235, 0.4782, 0.0678], ["B", "1a", 0.0353, 0.0987, 0.5284], ["B", "1a", 0.3916, 0.997, 0.1326], ["B", "1a", 0.5037, 0.8779, 0.463], ["B", "1a", 0.6225, 0.4296, 0.5481], ["B", "1a", 0.6338, 0.0219, 0.6832], ["O", "1a", 0.1344, 0.0335, 0.2903], ["O", "1a", 0.2446, 0.0572, 0.5883], ["O", "1a", 0.4299, 0.9968, 0.9114], ["O", "1a", 0.469, 0.6551, 0.4997], ["O", "1a", 0.5208, 0.2694, 0.5897], ["O", "1a", 0.5857, 0.9441, 0.205], ["O", "1a", 0.7011, 0.8544, 0.5295], ["O", "1a", 0.8682, 0.3576, 0.5415], ["O", "1a", 0.8796, 0.969, 0.7006], ["O", "1a", 0.8769, 0.4339, 0.9694], ["Cl", "1a", 0.2901, 0.5296, 0.0806]], "relaxed_in": "r²SCAN", "starting_structure": "a measured one from the Crystallography Open Database"}, "ground_state": {"method": "r²SCAN", "program": "dft", "energy_above_hull_meV_per_atom": 0, "band_gap_eV": 5.8, "magnetic_order": "none"}, "notes_on_the_results": {"notes": ["With 2% less and more volume (steps of 0.02 in ln V), and the shape and atoms relaxed, the pressure changes by +1.76 and −1.63 GPa, which is a bulk modulus of 84.9 GPa. Each 1% of volume changes a by 0.17%, b by 0.37% and c by 0.33%, and the angles too.", "The r²SCAN gap changes by +104 meV when squeezed and by −104 meV when stretched, so dE/d ln V is −5.20 eV and dE/dP is 61.3 meV per GPa.", "The least direct gap changes by +106 meV when squeezed and by −98 meV when stretched, so its dE/d ln V is −5.11 eV and its dE/dP is 60.2 meV per GPa."]}, "run_times": {"this_property": ["r²SCAN relaxation in a fixed cell, 9 runs (20 atoms, 6×6×6 k-mesh): from 19 s (1 step) to 62 s (8 steps) on 16 vCPUs (AMD EPYC), summing to 7.4 min.", "r²SCAN single point with band energies, 3 runs (20 atoms, 4×4×4 k-mesh): from 15 s to 18 s (both of those: bands at 106 k-points) on 16 vCPUs (AMD EPYC), summing to 51 s.", "Together these used 2.2 vCPU-hours."]}}